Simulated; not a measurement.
{"formula": "Ag1.467Cu0.533ZnSnS4", "space_group": "I-42m", "property": "random alloy", "of": {"alloy": "(Ag1-xCux)2ZnSnS4", "x": 0.267}, "method": {"name": "r²SCAN on a special quasirandom cell of 120 atoms, at 0 K and without the entropy of mixing; the gap is HSE06's without spin–orbit coupling, self-consistent on one k-point, plus what a dense mesh adds in the end members, and with degenerate band edges averaged", "program": "The DFT code, and icet 4.0 for the arrangement", "known_error": "In our tests on 80 compounds of Cu or Ag, HSE06 missed the measured gap by 0.35 eV on average, and was usually too narrow; in 15 alloys, mostly of tetrahedral semiconductors, its bowing was 0.2 eV off on average."}, "notes": ["The distances are means over each shared site's 4 nearest atoms."], "values": {"band_gap_eV": 1.19, "band_gap_with_spin_orbit_eV": null, "gap_type": "direct", "valence_top_at": "Γ", "conduction_bottom_at": "Γ", "bowing_at_this_x_eV": 0.54, "end_members_gaps_in_this_structure_eV": {"Ag2ZnSnS4": 1.34, "Cu2ZnSnS4": 1.16}, "mixing_energy_meV_per_atom": 8.2, "interaction_parameter_eV_per_shared_site": 0.168, "formation_energy_eV_per_atom": -0.495, "density_g_per_cm3": 4.75, "volume_Å3_per_atom": 22.04, "volume_above_vegards_law_percent": -0.1, "mean_nearest_neighbour_distances_Å": {"Ag–S": 2.53, "Cu–S": 2.32}}, "structure": {"cell": {"a": 5.491, "c": 11.698}, "sites": [[{"Ag": 0.733, "Cu": 0.267}, "4d", 0, 0.5, 0.25], ["Zn", "2a", 0, 0, 0], ["Sn", "2b", 0, 0, 0.5], ["S", "8i", 0.2439, 0.2439, 0.1196]], "relaxed_in": "r²SCAN", "starting_structure": "one between the relaxed Ag2ZnSnS4 and Cu2ZnSnS4, both begun in the structure of Ag2ZnSnS4, which is a calculated one from the Materials Project"}, "ground_state": {"method": "r²SCAN", "program": "dft", "energy_above_hull_meV_per_atom": 24}, "notes_on_the_results": {"notes": ["The gap with spin–orbit coupling has no value, since an end member's gap in r²SCAN is too narrow for the coupling's change to be told. Taken as it stands, the coupling's change of −0.02 eV would give 1.17 eV.", "Among measured and predicted phases the hull is of Ag2ZnSnS4 (I-4), Cu3SnS4 (I-42m), ZnS (F-43m) and SnS (Pnma), and lies 16 meV per atom below the end members in this structure, from which the mixing energy is taken.", "The structure is the supercell's average, in Ag2ZnSnS4's symmetry, and the atoms lie up to 0.26 Å from its sites. A learned potential took the relaxation's first steps, and DFT finished it.", "The formation energy is relative to fcc Ag, fcc Cu, hcp Zn, grey Sn and orthorhombic S₈."]}, "run_times": {"this_property": ["r²SCAN single point, 4 runs (8 atoms): from 6 s (75 k-points, spin-polarised) to 11 s (200 k-points) on 4 vCPUs, summing to 32 s.", "r²SCAN relaxation (8 atoms, 147 k-points, 5 steps): 6 s on 16 vCPUs (AMD EPYC).", "r²SCAN single point with band energies, 2 runs (8 atoms, 147 k-points): 8 s (bands at 3 k-points) and 16 s (bands at 70 k-points) on 4 vCPUs.", "r²SCAN+SOC single point with band energies (8 atoms, 75 k-points, bands at 7 k-points): 20 s on 4 vCPUs (Intel Xeon 6975P-C).", "The learned potential PET-MAD, first guess at the structure, which DFT may not use (8 atoms): 11 s on 4 vCPUs (AMD EPYC).", "r²SCAN single point, 9 runs (8 atoms): from 7 s (75 k-points, light settings) to 37 s (120 k-points) on 4 vCPUs (Intel Xeon), summing to 2.7 min.", "r²SCAN relaxation, 3 runs (8 atoms): from 10 s (75 k-points, 2 steps) to 17 s (147 k-points, 4 steps) on 4 vCPUs (Intel Xeon), summing to 43 s.", "r²SCAN relaxation (120 atoms, 2×2×2 k-mesh, 4 steps): 2.9 min on 16 vCPUs (Intel Xeon).", "r²SCAN single point with band energies, 5 runs (8 atoms): from 10 s (147 k-points, bands at 3 k-points) to 27 s (147 k-points, bands at 90 k-points) on 4 vCPUs (Intel Xeon), summing to 69 s.", "r²SCAN single point with band energies (120 atoms, 1 k-point, bands at 1 k-point): 29 s on 16 vCPUs (Intel Xeon).", "The learned potential PET-MAD, relaxations of the shaken end members, with the choice of their supercell (120 atoms): 61 s on 4 vCPUs (AMD EPYC).", "HSE06 single point with band energies, 4 runs (8 atoms, bands at 2 k-points): from 18 s to 37 s (both of those: 15 k-points) on 16 vCPUs (Intel Xeon), summing to 1.8 min.", "icet and the learned potential PET-MAD, search for a special quasirandom structure, and its relaxation to start DFT from (120 atoms): 82 s on 4 vCPUs (AMD EPYC).", "r²SCAN+SOC single point with band energies, 2 runs (8 atoms, 15 k-points, bands at 2 k-points): 34 s each on 4 vCPUs (Intel Xeon).", "HSE06 single point with unfolded bands (120 atoms, 1 k-point, bands at 1 k-point): 24 min on 32 vCPUs (Intel Xeon).", "Together these used 15 vCPU-hours.", "Of these, the runs added for a random alloy's supercell (methods run: r²SCAN, a learned potential, HSE06, r²SCAN+SOC) used 15 vCPU-hours.", "A calculation may also rest on runs that weren't added for it.", "Its runs, timed or not, include those on its pure end members."]}}